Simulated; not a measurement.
{"formula": "LaMgPd4Sb2", "space_group": "R-3m", "property": "Bader charges", "method": {"name": "r²SCAN, with Bader's analysis of the density", "program": "our DFT code", "known_error": "In our tests on over 100 crystals, our DFT code's and VASP's mean charges of an element differed by 0.01 e in the median, and by about 0.3 e at most, in perchlorates, where our DFT code's match a calculation with all the electrons."}, "notes": ["Sites are numbered by element in the order of the structure's list, and are given only where an element's atoms differ by 0.05 e or more.", "A Bader charge is not an oxidation state: in a salt it's usually smaller, and in an alloy it also counts how the atoms share the space.", "Our own script averages the atoms' charges, and gives any maximum of the density on a bond between two like atoms of a non-metal or metalloid to those atoms.", "Electrons between the atoms, as in an electride, count as an atom's unless the density has a maximum there.", "The values leave out spin–orbit coupling."], "values": {"mean_charges_e": {"La": 1.6, "Mg": 1.61, "Pd": -0.78, "Sb": -0.05}, "charges_of_unlike_sites_e": {"Pd1": -0.66, "Pd2": -0.9}, "mean_basin_volumes_Å3": {"La": 22.3, "Mg": 5.3, "Pd": 21.0, "Sb": 23.1}}, "structure": {"cell": {"a": 4.549, "c": 26.442}, "sites": [["La", "3a", 0, 0, 0], ["Mg", "3b", 0, 0, 0.5], ["Pd", "6c", 0, 0, 0.1394], ["Pd", "6c", 0, 0, 0.4027], ["Sb", "6c", 0, 0, 0.2453]], "relaxed_in": "r²SCAN", "starting_structure": "a calculated one from the Alexandria database"}, "ground_state": {"method": "r²SCAN", "program": "our DFT code", "energy_above_hull_meV_per_atom": 80, "magnetic_order": "none"}, "run_times": {"this_property": ["Our DFT code, r²SCAN single point with Bader charges (8 atoms, 722 k-points): 29 s on 4 vCPUs (AMD EPYC)."]}}